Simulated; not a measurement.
{"title": "XeF₂ breaking its Xe–F bond, on bare In₀.₅Ga₀.₅As(110)", "sort": "an etchant's dissociation", "process": "chemical etching, by neutral molecules or atoms in a vacuum, with no ions, light or solvent", "equation": "the surface + XeF₂(g) → F (on 1 Ga) + XeF (near the surface, with no covalent bond to it)", "notation": "A star marks an atom that is bound to the rest of the solid, a dot a dangling bond, and (g) one molecule or atom in the gas.", "surface": "bare In₀.₅Ga₀.₅As(110).", "molecules": ["XeF₂, xenon difluoride"], "series": [{"series": "A molecule breaks one of its bonds on a bare surface (the surface: bare In₀.₅Ga₀.₅As(110))", "what_changes": "the etchant", "here": "XeF₂"}, {"series": "A molecule breaks one of its bonds on a bare surface (the etchant: XeF₂)", "what_changes": "the surface and its site", "here": "bare In₀.₅Ga₀.₅As(110)"}], "method": {"slab": "The slab was cut from the bulk crystal, with 5 atomic layers and a bare, relaxed back. The lowest 2 are held. For this record DFT relaxed all but the 24 held atoms of the slab's 60 (Ga₁₅In₁₅As₃₀), in a periodic cell of 10.16 by 14.35 Å at 90° (1.46 nm²) that is 27.5 Å high. The cell's sides and the held atoms' places were set beforehand, with our DFT code, another plane-wave PAW code.", "dft": "Plane-wave PAW DFT in VASP 6.6.1, with a cutoff of 500 eV, a 2×2 mesh of k-points shifted from Γ by 0.5 and 0.5 of a step, Gaussian smearing of 0.01 eV and a dipole correction. Each gas is one molecule in a box, at the same cutoff. The PAW datasets are VASP's As_GW, F_GW_new, Ga_d, In_d and Xe_GW, whose projectors are applied in real space on slabs. Structures were converged on r²SCAN+rVV10's own forces, to 0.045 eV/Å unless a doubt says otherwise, by our optimiser, in which a learned potential only chooses the next point. Each energy is then a single point from a fresh start, with its total moment held at a whole number. Where a closed shell on a slab had orbitals that polarise easily, or a narrow gap, a start with opposed moments was tried too, and a triplet if that won, if the gap was narrow or, in r²SCAN+rVV10, if one atom had filled and empty levels close together. A molecule with a small gap was tried at other total moments. Other methods began from r²SCAN+rVV10's moments, and on a slab kept an open shell's total. The lowest state is given, and that search can miss a lower one. The values in HSE06-D3(BJ), rev-vdW-DF2 and RPBE are such single points on r²SCAN+rVV10's structures, and not those methods' own minima or saddles. RPBE has no dispersion term, so can put a state that dispersion binds, as it does a large adsorbed molecule, far too high. Short launches in RPBE start each run, seed its spins, and print the charges of r²SCAN+rVV10's orbitals, which they then hold still. Their energies and forces, of which VASP can warn, aren't used. HSE06's exact exchange is on VASP's coarser grid (PRECFOCK = Fast), which by an estimate puts about 1% of such cases off by 0.02 to 0.05 eV, or over 10% of a small value.", "search": "Paths were searched with the potential PET-MAD (PET-MAD-S 1.6, learned from r²SCAN without spin), with D3(BJ) added. From 2 choices of reacting atoms it relaxed 80 poses with the bonds half made, tried to climb from 16 of them to saddles, and drove the bonds from 10 other starts, and found 10 paths, repeats included. The choices were of these sorts: with only F drawn to In; with only F drawn to Ga. One of the lowest paths was then tried in DFT. A lower path, or another reaction altogether, may exist. Any barrier between the gas and the path's start wasn't searched for in DFT. Beside those counts, a second search from 40 new starts, with another learned potential, offered DFT no further path. The lowest product was also sought by a second search, from new starts.", "zero_point_terms": "They are harmonic, from the vibrations of 7 atoms at and around the reacting bonds, with all the others held. DFT's are from central differences of 0.03 Å, which soften the turning of an X–H, so that a free H₂'s or HF's reads up to about 200i cm⁻¹. "}, "known_errors": ["This sort of step hasn't been checked against measurements. Where 17 saddles from the same search were set against experiments, mostly for small molecules on silicon and metals, r²SCAN+rVV10's energy from the gas was off by 0.38 eV on average (70% of their mean size), and too low in 16. These checks, and any counts of repeated searches, are from calculations in our DFT code, another code. The quickest 26 of 28 steps that were searched afresh in both codes had the same sort of outcome, though in one a search found only a part of the path. Their r²SCAN+rVV10 barriers and other energies differed by a mean 0.018 eV (under 2%), and by at most 0.05 eV but for two reaction energies (0.13 and 0.28 eV), whose searches probably found different products. The other 2 weren't compared.", "In a random 44 steps with a whole barrier, a harder search from another seed moved that by a mean 0.04 eV (3%), and lowered no highest saddle by over 0.05 eV, but in two it found only a barrier 0.3 or 0.5 eV (5 or 48%) higher. Of eight with a partial or stray path, it lowered one by 1.05 eV (75% of those barriers' mean). Of 11 with no barrier, it gave a saddle in one. ", "Energies are electronic ones, extrapolated to no smearing, with no zero-point, thermal or entropy terms and no spin–orbit coupling. They hold for this slab and coverage, and the slab's size wasn't varied for this case."], "doubts": ["The alloy is modelled as ordered, with alternate cube planes of In and Ga, so that the two alternate along the face's chains."], "reacting_bonds": {"mechanism_searched": "One Xe–F bond parts. The halves were drawn towards open atoms of the surface, but are free to end anywhere, or to part further.", "site_and_mechanism": "with only F drawn to Ga", "bonds_to_break": ["F62–Xe61"], "pairs_that_the_search_drew_together": ["Ga55–F62"]}, "outcome": "No barrier was found along this path. DFT followed it downhill to the reacted state. It starts 0.17 eV below the reactants apart, with the gas's nearest atom 3.5 Å from one of the surface's. ", "values": [{"quantity": "barrier from the path's start to its end", "definition": "No saddle was found, in r²SCAN+rVV10. The other methods didn't test that.", "eV": {"r²SCAN+rVV10": 0.0}}, {"quantity": "reaction energy", "definition": "The energy of the path's end less that of the reactants apart. It's negative where the step releases energy. The product is the minimum in which this path ends, and may not be the lowest.", "eV": {"r²SCAN+rVV10": -1.32, "HSE06-D3(BJ)": -1.31, "rev-vdW-DF2": -1.04, "RPBE": -0.85}, "agreement": "The slab's 3 methods with dispersion agree on the sign, and span 0.28 eV, or 21% of r²SCAN+rVV10's value. RPBE, without dispersion, has the same sign as r²SCAN+rVV10.", "zero_point_term_to_add_eV": {"r²SCAN+rVV10": -0.03}}], "states": {"about": "All of these are r²SCAN+rVV10's, unless a key names another method. An atom's number is its place in the cell, and a bonded neighbour is any atom within about 1.3 times the sum of the covalent radii, which at a saddle can be a mere contact. Energies count from the surface before the step, with any arriving gas far away. An atom's moment is that within its Voronoi cell. A slab's gap and edges are those of the whole thin slab at its k-points, surface states and underside included, so they aren't the material's own. Those points omit Γ, so they can overstate even the slab's gap, and serve only to compare states. Where a molecule has no bound empty level, its LUMO is a state of its box. The dipole is the whole cell's, and is positive where its positive end is on top. Bader's charges are from VASP's smooth valence density, in basins that critic2 found, and in tests lay up to 0.23 e from those of our DFT code (about 6% of Si's, and 10% of H's). ", "in_order": [{"state": "the surface before the step", "is": "a minimum", "bonded_neighbours_Å": {"Ga55": "As58 2.43, As46 2.43, As49 2.43"}, "bader_charges_e": {"Ga55": 0.64}, "gap_eV": {"r²SCAN+rVV10": 1.64, "HSE06-D3(BJ)": 1.97}, "band_edges_from_the_vacuum_eV": {"r²SCAN+rVV10": {"highest_filled": -5.39, "lowest_empty": -3.75}, "HSE06-D3(BJ)": {"highest_filled": -5.53, "lowest_empty": -3.56}}, "dipole_e_Å": 0.0}, {"state": "the arriving gas", "is": "a molecule of XeF₂", "lengths_Å": {"F62–Xe61": 2.0}, "bonded_neighbours_Å": {"Xe61": "F63 2.00, F62 2.00", "F62": "Xe61 2.00"}, "bader_charges_e": {"Xe61": 1.2, "F62": -0.6}, "homo_lumo_gap_eV": {"r²SCAN+rVV10": 4.63, "HSE06-D3(BJ)": 5.95}}, {"state": "the path's start", "is": "no minimum, but the point from which DFT's free relaxation began, as the potential's search placed it", "energy_eV": -0.17, "lengths_Å": {"F62–Xe61": 2.01, "Ga55–F62": 3.5}}, {"state": "the path's end", "is": "a minimum", "energy_eV": -1.32, "lengths_Å": {"F62–Xe61": 3.16, "Ga55–F62": 1.8}, "bonded_neighbours_Å": {"Ga55": "F62 1.80, As49 2.43, As46 2.46, As58 2.56", "Xe61": "F63 2.34", "F62": "Ga55 1.80"}, "bader_charges_e": {"Ga55": 1.06, "Xe61": 0.39, "F62": -0.75, "sum over the atoms from the gas": -0.76}, "moments_muB": {"cell": 0.0, "As58": -0.71, "F63": 0.58, "Xe61": 0.38}, "gap_eV": {"r²SCAN+rVV10": 0.4, "HSE06-D3(BJ)": 0.88}, "dipole_e_Å": -0.7}]}, "structures": {"about": "Positions in Å of the reacting groups and the atoms that hold them, with the vacuum along +z. The minima and saddles are r²SCAN+rVV10's. The slab is periodic in its plane, so two bonded atoms may be printed a cell apart.", "the path's start": "As46 6.08 1.03 12.66; As49 9.48 2.60 14.82; Ga55 7.13 2.59 14.21; As58 6.13 4.66 15.00; Xe61 7.14 3.38 19.40; F62 7.25 2.32 17.69; F63 7.03 4.40 21.11", "the path's end": "As46 6.10 1.02 12.62; As49 9.57 2.60 14.81; Ga55 7.20 2.12 14.53; As58 5.95 4.35 14.65; Xe61 7.89 2.48 18.57; F62 6.63 1.21 15.98; F63 9.05 3.83 20.10"}, "run_times": ["search for the step's paths with the learned potential PET-MAD and D3(BJ) (63 atoms): 524 s on 16 vCPUs (Intel Xeon).", "starts for a second search with the learned potential PET-MAD and D3(BJ) (63 atoms): 187 s on 8 vCPUs (AMD EPYC).", "searches for saddles and their ends with a learned potential, and not DFT (63 atoms): 41 s on one shared H100.", "r²SCAN+rVV10 relaxation in VASP, with the learned potential PET-MAD choosing the steps, 5 runs (60 to 63 atoms): 525 to 22,379 s each on 32 vCPUs (AMD EPYC, Intel Xeon).", "r²SCAN+rVV10 single point in VASP, after a rough start in RPBE, 9 runs (60 to 63 atoms): 521 to 8,799 s each on 32 vCPUs (AMD EPYC, Intel Xeon).", "r²SCAN+rVV10 relaxation of a molecule in VASP, with the learned potential PET-MAD choosing the steps (3 atoms): 250 s on 8 vCPUs (AMD EPYC).", "r²SCAN+rVV10 single point of a molecule in VASP, after a rough start in RPBE (3 atoms): 128 s on 8 vCPUs (AMD EPYC).", "r²SCAN+rVV10 search for saddles and their ends in VASP, with the learned potential PET-MAD choosing the steps, 2 runs (63 atoms): 16,589 to 26,725 s each on 32 vCPUs (AMD EPYC).", "search for the lowest product with the learned potential PET-MAD and D3(BJ) (63 atoms): 152 s on 16 vCPUs (Intel Xeon).", "first guesses at the step's saddles with the learned potential PET-MAD and D3(BJ) (63 atoms): 126 s on 16 vCPUs (Intel Xeon).", "relaxations with a learned potential, and not DFT (63 atoms): 48 s on one shared H100.", "rev-vdW-DF2 single point of a molecule in VASP, after a rough start in RPBE (3 atoms): 49 s on 8 vCPUs (AMD EPYC).", "RPBE single point of a molecule in VASP, after a rough start in RPBE (3 atoms): 28 s on 8 vCPUs (AMD EPYC).", "HSE06-D3(BJ) single point of a molecule in VASP, after a rough start in RPBE (3 atoms): 43 s on 8 vCPUs (AMD EPYC).", "rev-vdW-DF2 single point in VASP, after a rough start in RPBE, 2 runs (60 to 63 atoms): 339 to 997 s each on 32 vCPUs (AMD EPYC, Intel Xeon).", "RPBE single point in VASP, after a rough start in RPBE, 2 runs (60 to 63 atoms): 265 to 2,280 s each on 32 vCPUs (AMD EPYC).", "HSE06-D3(BJ) single point in VASP, after a rough start in RPBE, 2 runs (60 to 63 atoms): 4,193 to 27,218 s each on 32 vCPUs (Intel Xeon).", "r²SCAN+rVV10 force constants by finite differences in VASP, 2 runs (60 to 63 atoms): 4,790 to 13,417 s each on 32 vCPUs (Intel Xeon).", "r²SCAN+rVV10 force constants by finite differences in VASP (3 atoms): 507 s on 8 vCPUs (AMD EPYC)."]}